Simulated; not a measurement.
{"formula": "Sr3SnS4", "space_group": "Pmm2", "property": "band gap", "method": {"name": "HSE06, without phonons or spin–orbit coupling, but for the values that name the coupling", "program": "dft", "known_error": "In our tests on 150 semiconductors to which it gave 1 to 4 eV, HSE06 missed the measured gap by 0.3 eV on average, and was up to about 1 eV too narrow in ionic ones."}, "notes": ["The change that spin–orbit coupling makes to the gap is from HSE06 made self-consistent with it.", "Coordinates of k are in the reciprocal axes of the conventional cell."], "structure": {"cell": {"a": 4.207, "b": 11.939, "c": 4.259}, "sites": [["Sr", "1a", 0, 0, 0], ["Sr", "2h", 0.5, 0.2536, 0.4984], ["Sn", "1b", 0, 0.5, 0.0011], ["S", "1c", 0.5, 0, 0.4997], ["S", "1d", 0.5, 0.5, 0.4058], ["S", "2g", 0, 0.252, 0.0009]], "relaxed_in": "r²SCAN+rVV10", "starting_structure": "a calculated one from the Open Quantum Materials Database"}, "values": {"band_gap_eV": 1.13, "gap_type": "indirect, but nearly direct", "valence_top_at": "zone-boundary point k = (0, 0.5, 0.5)", "conduction_bottom_at": "zone-boundary point k = (0, 0, 0.5)", "least_direct_gap_eV": 1.15, "least_direct_gap_at": "zone-boundary point k = (0, 0.5, 0.5)", "band_gap_with_spin_orbit_eV": 1.1, "least_direct_gap_with_spin_orbit_eV": 1.11}, "ground_state": {"method": "r²SCAN+rVV10", "program": "dft", "energy_above_hull_meV_per_atom": 28, "band_gap_eV": 0.88, "band_gap_with_spin_orbit_eV": 0.85, "magnetic_order": "none"}, "notes_on_the_results": {"notes": ["At their nearest, the two edges' k-points lie 0.26 Å⁻¹ apart."]}, "run_times": {"this_property": ["HSE06 single point with band energies, 2 runs (8 atoms): 9 s (18 k-points, bands at 2 k-points) and 26 s (96 k-points, bands at 1 k-point) on 16 vCPUs (AMD EPYC).", "HSE06+SOC single point with band energies (8 atoms, 18 k-points, bands at 2 k-points): 42 s on 16 vCPUs (AMD EPYC).", "Together these used 21 vCPU-minutes."]}}